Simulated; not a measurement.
{"formula": "Ce3IrI3", "space_group": "I4_132", "property": "Bader charges", "method": {"name": "r²SCAN+rVV10, with Bader's analysis of the density", "program": "our DFT code", "known_error": "In our tests on over 100 crystals, our DFT code's and VASP's mean charges of an element differed by 0.01 e in the median, and by about 0.3 e at most, in perchlorates, where our DFT code's match a calculation with all the electrons."}, "notes": ["A Bader charge is not an oxidation state: in a salt it's usually smaller, and in an alloy it also counts how the atoms share the space.", "Our own script averages the atoms' charges, and gives any maximum of the density on a bond between two like atoms of a non-metal or metalloid to those atoms.", "Electrons between the atoms, as in an electride, count as an atom's unless the density has a maximum there.", "The values leave out spin–orbit coupling.", "The remaining notes are on the crystal's structure and ground state.", "r²SCAN leaves the 4f electron of trivalent Ce at the Fermi level, which can make an insulator a metal. A partly filled 4f shell has several states in r²SCAN, and a calculation can end in one that is up to 0.1 eV per atom above the lowest.", "Without a U, r²SCAN+rVV10 can turn an insulating oxide or halide with moments into a metal.", "r²SCAN+rVV10 can give a metal moments that are too large, or that the real one lacks, and can choose the wrong order."], "caution": "The crystal's structure or ground state is in some doubt; see the notes after the results.", "structure": {"cell": {"a": 12.413}, "sites": [["Ce", "24g", 0.125, 0.1044, 0.3544], ["Ir", "8a", 0.125, 0.125, 0.125], ["I", "24h", 0.125, 0.3862, 0.8638]], "relaxed_in": "r²SCAN+rVV10", "starting_structure": "a calculated one from the Materials Project"}, "values": {"mean_charges_e": {"Ce": 1.46, "Ir": -2.23, "I": -0.72}, "mean_basin_volumes_Å3": {"Ce": 23.1, "Ir": 35.3, "I": 44.8}}, "ground_state": {"method": "r²SCAN+rVV10", "program": "our DFT code", "energy_above_hull_meV_per_atom": 0, "magnetic_order": "ferrimagnetic", "kind_of_order_is_decided_in_this_method": false}, "notes_on_the_results": {"notes": ["The remaining notes are on the crystal's structure and ground state.", "The magnetic order is undecided, since the lowest states are too close to rank with confidence.", "Relaxing the crystal in its magnetic order failed or led to another order, so its structure is not its own minimum.", "The ground state leaves out spin–orbit coupling, which would change its few states at the Fermi level."]}, "run_times": {"this_property": ["Our DFT code, r²SCAN+rVV10 single point with Bader charges, with its SCF unconverged (28 atoms, 5×5×5 k-mesh, spin-polarised): 81 min on 16 vCPUs (Intel Xeon).", "Our DFT code, r²SCAN+rVV10 single point with Bader charges (28 atoms, 5×5×5 k-mesh, spin-polarised): 3.7 h on 32 vCPUs (Intel Xeon).", "Together these used 140 vCPU-hours."]}}